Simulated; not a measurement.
{"formula": "Ba2TiO4", "space_group": "P2_1/c", "property": "point defect", "of": {"defect": "N on O's site", "site": ["O", "4e", 0.2791, 0.0091, 0.5655]}, "method": {"name": "HSE06 supercell at one k-point, with the atoms relaxed from where r²SCAN left them after a search in PBEsol, and corrected for its size, with r²SCAN's changes of energy in a larger supercell of 112 atoms", "program": "VASP 6.6.1, with our DFT code for the band gap and the permittivities, and pydefect 0.10.1 for the correction", "known_error": "Only two deep acceptors' levels were checked, which were 0.06 and 0.13 eV deeper than measured; those tests had no larger supercell and no relaxation in the hybrid."}, "notes": ["The remaining notes are on the crystal's structure and ground state.", "In a wide-gap oxide of Ti, V, Nb, Ta, Mo or W, the gap in r²SCAN is typically 0 to 15% below the measured edge of absorption, by our tests."], "caution": "Some of these results are doubtful; see the notes after them.", "values": {"host_band_gap_eV": 5.76, "stable_charges": [3, 2, 1, 0, -1], "further_charges_may_be_stable": true, "transition_levels": [{"charges": "+3/+2", "above_valence_band_eV": 1.47, "below_conduction_band_eV": 4.3}, {"charges": "+2/+1", "above_valence_band_eV": 1.68, "below_conduction_band_eV": 4.08}, {"charges": "+1/0", "above_valence_band_eV": 2.47, "below_conduction_band_eV": 3.29}, {"charges": "0/-1", "above_valence_band_eV": 2.56, "below_conduction_band_eV": 3.2}], "capture_of_a_carrier": {"charge_before": 0, "captures": "electron", "zero_phonon_line_eV": 3.2, "relaxation_energy_eV": 1.07, "mean_phonon_energy_meV": 61, "huang_rhys_factor": 17.7, "classical_barrier_to_nonradiative_capture_eV": 1.06, "emission_peak_if_radiative_eV": 2.13, "emission_width_at_300_K_eV": 0.66}}, "structure": {"cell": {"a": 6.148, "b": 7.682, "c": 11.873, "beta": 117.45}, "sites": [["Ba", "4e", 0.0251, -0.0011, 0.3007], ["Ba", "4e", 0.3069, 0.1594, 0.0743], ["Ti", "4e", 0.3434, 0.72, 0.0828], ["O", "4e", 0.1424, 0.6755, 0.6375], ["O", "4e", 0.2591, 0.6813, 0.4281], ["O", "4e", 0.2791, 0.0091, 0.5655], ["O", "4e", 0.3336, 0.2397, 0.8116]], "relaxed_in": "r²SCAN", "starting_structure": "a measured one from the Crystallography Open Database"}, "ground_state": {"method": "r²SCAN", "program": "our DFT code", "energy_above_hull_meV_per_atom": 0, "magnetic_order": "none"}, "notes_on_the_results": {"notes": ["Charges from +3 to −1 were calculated, in a supercell of 56 atoms whose images lie 9.8 Å apart. There, at one mean-value k-point, away from Γ, VASP relaxed 100 defect structures with PBEsol, and then, with r²SCAN, the best at each charge that the defect held. A relaxation stops, often at its first step in the second functional, once it is predicted to gain under 4 meV more in the first or 8 meV in the second, and that gain is counted. One that runs out of steps may have up to 50 meV left. The size correction (after Kumagai and Oba) uses a static permittivity of 13.0 to 16.5 by axis. Each of three sites of O had its own search through the charges. The numbers here are for the site O3, on which the defect costs least in r²SCAN, to within 0.05 eV, at a charge of 0. Of the four sites that O has, only three were calculated.", "VASP then relaxed the perfect cell and five of the defect's structures in HSE06, on the same lattice. The perfect cell's atoms moved by up to 0.03 Å, which gained 0.06 eV, and the defect's structures were given the same moves beforehand. The valence-band top is the perfect cell's highest level, moved by r²SCAN's step from its k-point to the true top. The gap of 5.76 eV is HSE06's by our DFT code on r²SCAN's structure, plus the 0.03 eV by which relaxing widened it at the cell's k-point.", "With r²SCAN, VASP also relaxed the states that are stable or nearly so in a larger supercell, of 112 atoms whose images lie 13.1 Å apart, and corrected them likewise. That changed their energies by −0.21 eV at +3, −0.13 eV at +2, −0.08 eV at +1, 0.00 eV at 0 and −0.02 eV at −1. HSE06 wasn't run in that cell, and its energies at those charges are given the same changes.", "As the Fermi level rises through the gap, the defect's charge goes from +3 to +2, then +1, then 0, then −1. (+3/+2) lies 1.47 eV above the valence-band top and 4.30 eV below the conduction-band bottom. (+2/+1) lies 1.68 eV above the valence-band top and 4.08 eV below the conduction-band bottom. (+1/0) lies 2.47 eV above the valence-band top and 3.29 eV below the conduction-band bottom. (0/−1) lies 2.56 eV above the valence-band top and 3.20 eV below the conduction-band bottom.", "Counting from the valence-band top, the study from r²SCAN's energies, in HSE06's gap of 5.73 eV on r²SCAN's structure, has (+3/+2) at 1.26 eV; (+2/+1) at 1.64 eV; (+1/0) at 2.21 eV; (0/−1) at 2.54 eV.", "At a charge of −1, it has 1 Ti at 1.77 Å and 1 Ba at 2.54 Å, where O had 1 Ti at 1.78 Å and 1 Ba at 2.55 Å. At a charge of 0, with one unpaired electron and 80% of the atoms' spin on one N, it has 1 Ti at 1.89 Å and 1 Ba at 2.64 Å, where O had 1 Ti at 1.78 Å and 1 Ba at 2.55 Å. At a charge of +1, it has 1 O at 1.51 Å, 1 Ti at 1.97 Å and 1 Ba at 2.74 Å, where O had 1 Ti at 1.78 Å and 1 Ba at 2.55 Å, and lies 0.8 Å off the site, and one O atom has moved 0.8 Å towards the defect's site. At a charge of +2, with one unpaired electron and 90% of the atoms' spin on one N and one O, it has 1 O at 1.36 Å, where O had 1 Ti at 1.78 Å and 1 Ba at 2.55 Å (of which 1 Ba is now 2.75 Å away and 1 Ti is now 1.99 Å away), and lies 0.5 Å off the site, and 2 O atoms have moved 1.1 to 1.3 Å towards the defect's site. At a charge of +3, it has 2 O at 1.43 to 1.47 Å, where O had 1 Ti at 1.78 Å and 1 Ba at 2.55 Å (of which 1 Ba is now 2.91 Å away and 1 Ti is now 2.19 Å away), and lies 0.9 Å off the site, and 2 O atoms have moved 1.2 to 1.3 Å towards the defect's site.", "The defect's own relaxation in HSE06 gained 0.05 eV at +3, 0.03 eV at +2, 0.04 eV at +1, 0.02 eV at 0 and 0.01 eV at −1.", "At a charge of 0 the defect can capture an electron from the conduction-band bottom, which frees 3.20 eV. The atoms then move, by 3.3 amu^½ Å in mass-weighted distance, and give 1.07 eV to phonons, so the emission peaks at 2.13 eV. Of that relaxation, 0.40 eV is the correction for the cell's size, mostly for the ions' polarisation beyond it. The motion and its forces are only those within the cell. By the forces that set off that motion, the phonons' mean energy is 61 meV, and so the Huang–Rhys factor is 18. That makes the band 0.60 eV wide at half its height in the cold, and 0.66 eV at 300 K. The two states' parabolas cross 1.1 eV up, which is the classical barrier to capture without light. Any error in HSE06's gap passes into these energies. Stiff modes rule the phonons' mean energy, so the Huang–Rhys factor is a lower bound. In our one test, HSE06 put the emission of C in GaN 0.6 eV too low.", "At a charge of +3 at least one starting structure didn't settle, or rearranged the whole cell, and is left out.", "The levels on the other sites are only for information, and are from r²SCAN's energies in the first supercell, counted from HSE06's valence-band top. On O1 it costs 0.11 eV less in mid-gap, and has (+3/+2) at 0.21 eV; (+2/0) at 2.04 eV; (0/−1) at 2.33 eV. On O4 it costs 0.09 eV less in mid-gap, and has (+3/+2) at 0.87 eV; (+2/0) at 1.89 eV; (0/−1) at 2.41 eV.", "No charge more positive than +3 was calculated, though it may reach one, so a level may be missing. Only the nearest neighbours are listed, so longer bonds may be left out. An element's sites are numbered in the order in which the structure lists them.", "The charges +2 and 0 are stable by 0.10 eV at most, which is within this method's error, so they may not all be stable. In such a compound of Ti, HSE06's gap may be too wide as well as too narrow, and the levels' depths err with it."]}, "run_times": {"this_property": ["Our DFT code, r²SCAN single point (28 atoms, 24 k-points): 14 s on 4 vCPUs (AMD EPYC).", "Our DFT code, HSE06 single point with band energies (28 atoms, 12 k-points, bands at 7 k-points): 4.8 min on 16 vCPUs (AMD EPYC).", "Our DFT code, r²SCAN single point with band energies (28 atoms, 40 k-points, bands at 4 k-points): 10 s on 16 vCPUs (AMD EPYC).", "Our DFT code, r²SCAN DFPT Γ-point phonons, permittivity and Born charges with their ground state (28 atoms, 24 k-points, further k-points of its own for the field's response): 1.8 min on 16 vCPUs (AMD EPYC).", "pydefect, finite-size charge corrections, 113 runs: 2 to 4 s each on 4 vCPUs, summing to 4.0 min.", "Its runs, timed or not, include those on the perfect crystal, and the semilocal search for the defect's structures."]}}